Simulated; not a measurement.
{"formula": "ZnInAlS4", "space_group": "I-4", "property": "refractive index and optical absorption", "method": {"name": "r²SCAN by independent particles, moved to HSE06's gap, without excitons, local fields, phonons or spin–orbit coupling", "program": "dft", "known_error": "In our tests on 54 crystals with direct gaps over 1.2 eV, it missed the refractive index measured below the gap by 3% on average, while Abbe numbers were about a quarter too high, and absorption near the edge was often only half the measured."}, "notes": ["The onsets share the error of HSE06's gap. In our tests on 150 semiconductors to which it gave 1 to 4 eV, HSE06 missed the measured gap by 0.3 eV on average, and was up to about 1 eV too narrow in ionic ones.", "The remaining notes are on the crystal's structure and ground state.", "The gap in r²SCAN is typically 20 to 30% too narrow, by our tests."], "structure": {"cell": {"a": 5.526, "c": 10.413}, "sites": [["Zn", "2a", 0, 0, 0], ["In", "2b", 0, 0, 0.5], ["Al", "2c", 0, 0.5, 0.25], ["S", "8g", 0.2345, 0.2444, 0.1354]], "relaxed_in": "r²SCAN", "starting_structure": "a calculated one, made by putting other elements into a structure from the Materials Project or the Crystallography Open Database and relaxing it with the learned potential PET-OMat"}, "values": {"refractive_index_at_long_wavelengths": 2.25, "electronic_permittivity": 5.07, "refractive_index_at_589_nm": 2.35, "birefringence_at_long_wavelengths": 0.004, "birefringence_at_589_nm": 0.002, "abbe_number": 17, "onset_of_direct_absorption_at_1_per_μm_eV": 3.33, "onset_above_band_gap_eV": 0.04, "onset_of_direct_absorption_at_10_per_μm_eV": 4.1, "direct_absorption_at_589_nm_per_μm": 0, "efficiency_of_an_ideal_solar_cell_0.5_μm_thick_by_direct_absorption_percent": 2.0}, "ground_state": {"method": "r²SCAN", "program": "dft", "energy_above_hull_meV_per_atom": 3, "magnetic_order": "none"}, "notes_on_the_results": {"notes": ["Every transition is moved up by 0.60 eV, which makes the least direct gap 3.29 eV, as in HSE06. That is also its band gap.", "The transition across r²SCAN's least direct gap, at Γ, is allowed: its Kane energy 2|p|²/m is 4.98 eV, as a mean over polarisations (7.5 across c and 0.00 along c). That is summed over the 2 transitions within about 0.03 eV of the lowest. Another strong transition lies only 0.08 eV higher, and isn't counted.", "The polarisations' onsets lie close together: their spread, from where one reaches 1 per μm to where all do, is 0.07 eV.", "Up to 10 eV, the mean ε₂, smoothed, has peaks of 3.2 at 4.6 eV, 5.8 at 5.5 eV and 9.1 at 6.9 eV."]}, "run_times": {"this_property": ["HSE06 single point with band energies (7 atoms, 4×4×4 k-mesh, bands at 2 k-points): 13 s on 16 vCPUs (AMD EPYC).", "r²SCAN single point with independent-particle optics, 2 runs (7 atoms, 5×5×5 k-mesh): 11 s (1 k-point for the optics, 15 empty bands) and 78 s (31 empty bands) on 4 vCPUs (AMD EPYC).", "Together these used 9.4 vCPU-minutes."]}}